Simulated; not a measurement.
{"formula": "La2MgTcO6", "space_group": "C2/m", "property": "band gap", "method": {"name": "HSE06, without phonons or spin–orbit coupling", "program": "dft", "known_error": "In our one test on a magnet of a 4d or 5d metal HSE06's gap was about 2 eV wider than the measured one, and in 44 magnetic insulators of 3d metals it missed by 0.7 eV on average."}, "notes": ["Whether the gap is direct is judged in the zone of the magnetic cell, which is twice as large as the crystal's primitive cell and folds its bands.", "Excitations within a partly filled d shell can absorb light far below this gap.", "The remaining notes are on the crystal's structure and ground state.", "r²SCAN can choose the wrong magnetic order, or give one to a crystal that really has none."], "values": {"band_gap_eV": 3.2, "gap_type": "indirect", "least_direct_gap_eV": 3.36}, "structure": {"cell": {"a": 9.731, "b": 5.573, "c": 5.647, "beta": 125.47}, "sites": [["La", "4i", 0.2503, 0, 0.7611], ["Mg", "2a", 0, 0, 0], ["Tc", "2d", 0, 0.5, 0.5], ["O", "4i", 0.254, 0, 0.3442], ["O", "8j", 0.0506, 0.2518, 0.7979]], "relaxed_in": "r²SCAN", "starting_structure": "a calculated one from the Open Quantum Materials Database"}, "ground_state": {"method": "r²SCAN", "program": "dft", "energy_above_hull_meV_per_atom": 9, "band_gap_eV": 1.87, "magnetic_order": "antiferromagnetic"}, "notes_on_the_results": {"notes": ["The remaining notes are on the crystal's structure and ground state.", "The crystal lies 9 meV per atom above another structure of this formula, one from our own calculations in space group P2_1/c."]}, "run_times": {"this_property": ["HSE06 single point with band energies (20 atoms, 36 k-points, bands at 8 k-points, spin-polarised): 54 s on 16 vCPUs (Intel Xeon)."]}}